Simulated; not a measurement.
{"formula": "Sr4HfTi3O12", "space_group": "Cmmm", "property": "electric field gradients and quadrupole couplings", "method": {"name": "r²SCAN", "program": "dft", "known_error": "In our tests on 74 crystals, 83 quadrupole couplings of various elements lay typically 10% from the measured ones, and within 25% four times in five, though small ones can be far off."}, "notes": ["The gradients are for atoms at rest. Vzz is the tensor's principal value of largest size. A coupling is the size of eQVzz/h, for the isotope's tabulated quadrupole moment Q (Stone, IAEA, INDC(NDS)-0833, 2021). A site's number counts its element's sites in the structure's order.", "Spin–orbit coupling is left out, which can move the gradients at and beside Hf. In our tests it moved some heavy elements' by next to nothing, and Bi's in Bi₂Se₃ by over half.", "The remaining notes are on the crystal's structure and ground state.", "The gap in r²SCAN is typically 20 to 30% too narrow, by our tests."], "caution": "Some of these results are doubtful; see the notes after them.", "values": {"sites": {"Sr": {"Vzz_1e21_V_per_m2": -0.118, "asymmetry": 0.66, "isotope": "87Sr", "quadrupole_coupling_size_MHz": 0.873, "highest_NQR_line_MHz": 0.14}, "Hf": {"Vzz_1e21_V_per_m2": -21.3, "asymmetry": 0.37, "isotope": "177Hf", "quadrupole_coupling_size_MHz": 1739, "highest_NQR_line_MHz": 367}, "Ti1": {"Vzz_1e21_V_per_m2": -4.1, "asymmetry": 0.18, "Vzz_axis": "along a (towards a neighbouring O)", "isotope": "49Ti", "quadrupole_coupling_size_MHz": 24.5, "highest_NQR_line_MHz": 5.23}, "Ti2": {"Vzz_1e21_V_per_m2": -2.95, "asymmetry": 0.23, "Vzz_axis": "along b (towards a neighbouring O)", "isotope": "49Ti", "quadrupole_coupling_size_MHz": 17.6, "highest_NQR_line_MHz": 3.76}, "O1": {"Vzz_1e21_V_per_m2": 2.13, "asymmetry": 0.75, "isotope": "17O", "quadrupole_coupling_size_MHz": 1.32, "highest_NQR_line_MHz": 0.364}, "O2": {"Vzz_1e21_V_per_m2": -2.87, "asymmetry": 0.11, "isotope": "17O", "quadrupole_coupling_size_MHz": 1.78, "highest_NQR_line_MHz": 0.532}, "O3": {"Vzz_1e21_V_per_m2": 2.04, "asymmetry": 0.64, "isotope": "17O", "quadrupole_coupling_size_MHz": 1.26, "highest_NQR_line_MHz": 0.354}, "O4": {"Vzz_1e21_V_per_m2": 0.53, "asymmetry": 0.29, "isotope": "17O", "quadrupole_coupling_size_MHz": 0.325, "highest_NQR_line_MHz": 0.096}, "O5": {"Vzz_1e21_V_per_m2": 2.27, "asymmetry": 0.47, "isotope": "17O", "quadrupole_coupling_size_MHz": 1.41, "highest_NQR_line_MHz": 0.406}, "O6": {"Vzz_1e21_V_per_m2": 1.46, "asymmetry": 0.25, "isotope": "17O", "quadrupole_coupling_size_MHz": 0.906, "highest_NQR_line_MHz": 0.268}, "O7": {"Vzz_1e21_V_per_m2": 0.132, "asymmetry": 0.97, "isotope": "17O", "quadrupole_coupling_size_MHz": 0.081, "highest_NQR_line_MHz": 0.022}}}, "structure": {"cell": {"a": 7.921, "b": 15.817, "c": 3.978}, "sites": [["Sr", "8p", 0.2419, 0.1278, 0], ["Hf", "2c", 0.5, 0, 0.5], ["Ti", "2d", 0, 0, 0.5], ["Ti", "4j", 0, 0.2493, 0.5], ["O", "2a", 0, 0, 0], ["O", "2b", 0.5, 0, 0], ["O", "4f", 0.25, 0.25, 0.5], ["O", "4h", 0.2417, 0, 0.5], ["O", "4i", 0, 0.2466, 0], ["O", "4j", 0, 0.1249, 0.5], ["O", "4j", 0, 0.3696, 0.5]], "relaxed_in": "r²SCAN", "starting_structure": "a calculated one from the Materials Project"}, "ground_state": {"method": "r²SCAN", "program": "dft", "energy_above_hull_meV_per_atom": 22, "magnetic_order": "none"}, "notes_on_the_results": {"notes": ["Where the asymmetry is near 1, Vzz's sign and axis say little."]}, "run_times": {"this_property": ["r²SCAN single point with electric field gradients (20 atoms, 168 k-points): 23 s on 4 vCPUs (AMD EPYC)."]}}